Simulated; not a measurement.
{"material": "amorphous Nb₀.₆Hf₀.₄O₂.₃ on Si", "family": "amorphous insulators on silicon, germanium and other cubic channels", "design": {"channel": "Si", "host": "Nb", "guest": "Hf", "share": 0.4, "nitrogen": 0}, "what": "one periodic stack of amorphous Nb₀.₆Hf₀.₄O₂.₃ and Si(001), with two interfaces", "formula": "Hf13Nb20O92Si88", "method": "A stack is periodic, with two abrupt interfaces on Si(001), and has no native oxide, interlayer, hydrogen or fixed charge. The insulator has just enough extra anions to take the electrons of the faces' cut bonds. The insulator was melted and quenched between the faces by the learned potential PET-MAD, with every mass set to 25 u, under restraints that keep the channel whole, its back bonds free of anions, the anions apart and the film unpolarised. Then r²SCAN relaxed it for up to about eight steps at one k-point, with the channel's inner planes held, and lined up the two sides by the potentials at their atoms. The insulator's edges are medians over 6 cells of the glass alone, which PET-MAD quenched and r²SCAN relaxed. They are from PBE0 with 1/ε∞ of exact exchange, in one snapshot of PET-MAD's zero-point and 300 K vibrations. The channel's edges are HSE06's at r²SCAN's lattice, with the valence edge raised as spin–orbit coupling raises r²SCAN's. The code is our DFT code, but for the channel's lattice and spin–orbit shift and the glass's ε∞, which are VASP's.", "check_against_measurements": {"summary": "This method failed its check, against internal photoemission from one group on 12 channels and photoemission from seven groups on silicon. Between channels, a change in the insulator's conduction edge over the channel's valence edge was 0.68 eV off (root mean square), where 0.5 was allowed and predicting no change gives 0.70. A change of insulator was 0.69 eV off for electrons, against 0.64, and 0.87 for holes, against 0.92. Without silica, both were about twice as far off as predicting no change. Against internal photoemission, the conduction edges of insulators other than silica lay 0.5 eV too low on silicon, on average, and 0.5 eV too high on germanium. Barriers for holes were 0.7 eV too high on average, and Al₂O₃'s and HfO₂'s on silicon 0.9 to 2.3 eV too high. Nine of the alloy channels weren't compared, SiGe among them. The channel's gap, which the barrier for electrons subtracts, is unchecked, as are the density, the permittivity and the bonds.", "properties": {}}, "caveats": ["The potential feels no long-range field, and it sets where the ions near the interface end up, and so the interface's dipole. Melting eight pairs again in r²SCAN moved their mean barriers by up to 0.7 eV, and the standard errors leave that out.", "A stack has a gap if r²SCAN gives it over 0.3 eV at its one k-point. The others are averaged in, and the mean is unsound if they are the majority.", "By our own rule, a cell is partly crystallised if its cations' strongest Bragg peak is over half a perfect crystal's. Glassy ones have 0.15 to 0.4 of it, and some lie between.", "The hybrid's gaps of these glasses can miss those of real films by about 2 eV either way. Silica's is 9.9 eV against a measured 8.9 (Afanas'ev and Stesmans, 2000)."], "this_stack": {"electron_barrier_ev": -0.23, "hole_barrier_ev": 4.322, "r2scan_gap_at_one_k_point_ev": 0.109}, "mean_of_all_stacks": {"electron_barrier_ev": 0.234, "hole_barrier_ev": 3.859, "percent_with_a_gap": 60.0}, "partly_crystallised": false, "strongest_bragg_peak_of_the_cations": 0.247, "mean_atom_of_the_channel_faces": {"bonds_to_insulator_anions": 2.062, "bonds_to_insulator_cations": 0.0, "bonds_along_the_face": 0.0, "share_with_under_four_bonds": 0.0}, "largest_force_left_ev_angstrom": 0.07, "quench_ps": 13.8, "structure_from_learned_potential": {"lattice_angstrom": [[10.88, 0.0, 0.0], [0.0, 10.88, 0.0], [0.0, 0.0, 34.239]], "sites_fractional": [["Si", 0.0268, 0.9998, 0.3943], ["Si", 0.2201, 0.2158, 0.4009], ["Si", 0.9421, 0.464, 0.4014], ["Si", 0.2414, 0.7517, 0.3958], ["Si", 0.5415, 0.055, 0.403], ["Si", 0.7519, 0.2514, 0.3887], ["Si", 0.517, 0.5227, 0.3981], ["Si", 0.7295, 0.7228, 0.399], ["Si", 0.1141, 0.3727, 0.3649], ["Si", 0.3796, 0.1308, 0.3602], ["Si", 0.1384, 0.8792, 0.3518], ["Si", 0.373, 0.6257, 0.3586], ["Si", 0.6197, 0.3813, 0.3554], ["Si", 0.8811, 0.1152, 0.3565], ["Si", 0.6257, 0.8832, 0.3644], ["Si", 0.8678, 0.6182, 0.3565], ["Si", 0.0022, 0.2502, 0.3189], ["Si", 0.2616, 0.0082, 0.3163], ["Si", 0.9999, 0.7481, 0.3182], ["Si", 0.2444, 0.4959, 0.3211], ["Si", 0.4971, 0.2525, 0.3175], ["Si", 0.7483, 0.9952, 0.3189], ["Si", 0.5002, 0.756, 0.3205], ["Si", 0.7471, 0.4999, 0.3157], ["Si", 0.125, 0.125, 0.278], ["Si", 0.375, 0.375, 0.278], ["Si", 0.125, 0.625, 0.278], ["Si", 0.375, 0.875, 0.278], ["Si", 0.625, 0.125, 0.278], ["Si", 0.875, 0.375, 0.278], ["Si", 0.625, 0.625, 0.278], ["Si", 0.875, 0.875, 0.278], ["Si", 0.0, 0.0, 0.2383], ["Si", 0.25, 0.25, 0.2383], ["Si", 0.0, 0.5, 0.2383], ["Si", 0.25, 0.75, 0.2383], ["Si", 0.5, 0.0, 0.2383], ["Si", 0.75, 0.25, 0.2383], ["Si", 0.5, 0.5, 0.2383], ["Si", 0.75, 0.75, 0.2383], ["Si", 0.125, 0.375, 0.1986], ["Si", 0.375, 0.125, 0.1986], ["Si", 0.125, 0.875, 0.1986], ["Si", 0.375, 0.625, 0.1986], ["Si", 0.625, 0.375, 0.1986], ["Si", 0.875, 0.125, 0.1986], ["Si", 0.625, 0.875, 0.1986], ["Si", 0.875, 0.625, 0.1986], ["Si", 0.0, 0.25, 0.1589], ["Si", 0.25, 0.0, 0.1589], ["Si", 0.0, 0.75, 0.1589], ["Si", 0.25, 0.5, 0.1589], ["Si", 0.5, 0.25, 0.1589], ["Si", 0.75, 0.0, 0.1589], ["Si", 0.5, 0.75, 0.1589], ["Si", 0.75, 0.5, 0.1589], ["Si", 0.125, 0.125, 0.1192], ["Si", 0.375, 0.375, 0.1192], ["Si", 0.125, 0.625, 0.1192], ["Si", 0.375, 0.875, 0.1192], ["Si", 0.625, 0.125, 0.1192], ["Si", 0.875, 0.375, 0.1192], ["Si", 0.625, 0.625, 0.1192], ["Si", 0.875, 0.875, 0.1192], ["Si", 0.0002, 0.9959, 0.0806], ["Si", 0.256, 0.2445, 0.0808], ["Si", 0.9982, 0.5025, 0.0789], ["Si", 0.2456, 0.7549, 0.0781], ["Si", 0.4959, 0.0027, 0.0763], ["Si", 0.7488, 0.2488, 0.0792], ["Si", 0.5028, 0.4986, 0.0811], ["Si", 0.7513, 0.7489, 0.0782], ["Si", 0.1296, 0.3712, 0.0448], ["Si", 0.3624, 0.123, 0.0349], ["Si", 0.1157, 0.8773, 0.0369], ["Si", 0.3808, 0.6284, 0.0433], ["Si", 0.6222, 0.373, 0.0402], ["Si", 0.8743, 0.1174, 0.0424], ["Si", 0.6259, 0.8751, 0.0381], ["Si", 0.8727, 0.6204, 0.0362], ["Si", 0.0205, 0.2282, 0.0081], ["Si", 0.2142, 0.0119, 0.9922], ["Si", 0.9699, 0.7725, 0.9964], ["Si", 0.2708, 0.4843, 0.0082], ["Si", 0.4703, 0.2804, 0.0003], ["Si", 0.7699, 0.9836, 0.999], ["Si", 0.5251, 0.7208, 0.0014], ["Si", 0.7279, 0.5074, 0.9977], ["O", 0.5136, 0.5166, 0.8653], ["O", 0.845, 0.3498, 0.4115], ["O", 0.9651, 0.9741, 0.7782], ["O", 0.452, 0.0098, 0.9248], ["O", 0.8138, 0.8786, 0.8342], ["Nb", 0.8614, 0.1847, 0.6643], ["O", 0.7922, 0.1384, 0.8267], ["O", 0.6476, 0.9261, 0.7158], ["O", 0.4787, 0.7806, 0.6691], ["O", 0.8814, 0.6413, 0.8266], ["Nb", 0.5892, 0.1, 0.7161], ["Nb", 0.998, 0.1729, 0.5879], ["O", 0.932, 0.2842, 0.7071], ["O", 0.568, 0.2947, 0.8044], ["Nb", 0.3414, 0.948, 0.8176], ["O", 0.5258, 0.9406, 0.8208], ["O", 0.0553, 0.4651, 0.7624], ["Hf", 0.2993, 0.6501, 0.7715], ["Nb", 0.7402, 0.6248, 0.787], ["O", 0.2795, 0.2447, 0.4437], ["O", 0.9089, 0.0431, 0.7007], ["O", 0.6264, 0.6159, 0.9909], ["O", 0.9581, 0.1878, 0.9105], ["O", 0.2648, 0.7337, 0.9093], ["O", 0.022, 0.5759, 0.6793], ["O", 0.4738, 0.3119, 0.4959], ["O", 0.2572, 0.2875, 0.7562], ["Hf", 0.2972, 0.0993, 0.7397], ["O", 0.4111, 0.7833, 0.7483], ["Nb", 0.0869, 0.329, 0.7277], ["O", 0.9906, 0.9357, 0.8782], ["O", 0.4284, 0.6395, 0.5031], ["O", 0.0687, 0.7377, 0.4892], ["O", 0.921, 0.2933, 0.6277], ["O", 0.1255, 0.5267, 0.6087], ["Nb", 0.2482, 0.9794, 0.5616], ["O", 0.4577, 0.4725, 0.4379], ["O", 0.6525, 0.007, 0.8759], ["O", 0.9419, 0.3121, 0.9793], ["O", 0.715, 0.0501, 0.9603], ["O", 0.2985, 0.7972, 0.4379], ["O", 0.2192, 0.6159, 0.7188], ["Nb", 0.9226, 0.0307, 0.8282], ["O", 0.204, 0.5637, 0.9734], ["O", 0.1635, 0.3843, 0.6857], ["Hf", 0.1032, 0.0853, 0.898], ["Hf", 0.3221, 0.8874, 0.6629], ["O", 0.0872, 0.016, 0.5686], ["O", 0.5827, 0.2315, 0.8734], ["O", 0.2362, 0.5371, 0.4766], ["O", 0.2294, 0.9643, 0.7751], ["O", 0.2001, 0.9816, 0.9417], ["Nb", 0.6271, 0.3955, 0.8522], ["O", 0.6209, 0.6252, 0.4099], ["O", 0.9085, 0.0678, 0.6267], ["O", 0.234, 0.7348, 0.6495], ["O", 0.3232, 0.0913, 0.5278], ["Nb", 0.5505, 0.7868, 0.7176], ["O", 0.6867, 0.1724, 0.6764], ["O", 0.4823, 0.7866, 0.8841], ["O", 0.1118, 0.6828, 0.4085], ["O", 0.8766, 0.6262, 0.7515], ["Hf", 0.2611, 0.7186, 0.4883], ["O", 0.7689, 0.3985, 0.88], ["O", 0.6526, 0.1576, 0.4109], ["O", 0.9189, 0.2119, 0.5469], ["Nb", 0.9817, 0.7236, 0.4442], ["O", 0.531, 0.2422, 0.959], ["Hf", 0.3671, 0.6411, 0.8666], ["Nb", 0.6327, 0.8376, 0.8622], ["O", 0.3439, 0.3241, 0.8291], ["O", 0.4286, 0.0153, 0.7026], ["O", 0.0607, 0.1212, 0.8399], ["O", 0.1196, 0.1068, 0.4112], ["O", 0.745, 0.7581, 0.8969], ["O", 0.0323, 0.4726, 0.9201], ["O", 0.4155, 0.4986, 0.7675], ["Nb", 0.4146, 0.3324, 0.7764], ["O", 0.2704, 0.9888, 0.8629], ["O", 0.2001, 0.9724, 0.698], ["O", 0.2704, 0.5042, 0.8976], ["O", 0.767, 0.4521, 0.9562], ["O", 0.4051, 0.1078, 0.7917], ["O", 0.704, 0.4726, 0.8047], ["Nb", 0.0349, 0.9798, 0.7273], ["O", 0.643, 0.6582, 0.7392], ["O", 0.3305, 0.4728, 0.6392], ["O", 0.2638, 0.8322, 0.5357], ["O", 0.9531, 0.5453, 0.4412], ["Hf", 0.0538, 0.563, 0.8185], ["O", 0.2514, 0.5554, 0.8247], ["Nb", 0.196, 0.5677, 0.6575], ["O", 0.1106, 0.1461, 0.7342], ["Hf", 0.3947, 0.166, 0.4797], ["O", 0.3309, 0.4374, 0.5437], ["O", 0.0177, 0.7234, 0.9522], ["O", 0.0624, 0.6602, 0.872], ["Hf", 0.606, 0.1127, 0.8217], ["O", 0.8042, 0.7504, 0.4395], ["O", 0.3687, 0.3873, 0.9892], ["Hf", 0.9073, 0.7708, 0.8717], ["Nb", 0.3597, 0.8701, 0.9358], ["O", 0.071, 0.3951, 0.8435], ["O", 0.6582, 0.109, 0.7637], ["O", 0.1159, 0.6943, 0.7808], ["Hf", 0.5938, 0.1164, 0.9232], ["O", 0.2165, 0.235, 0.8975], ["O", 0.4746, 0.7579, 0.9581], ["O", 0.992, 0.8987, 0.4276], ["O", 0.1129, 0.1315, 0.9861], ["Hf", 0.2464, 0.4041, 0.5917], ["Nb", 0.2247, 0.3675, 0.8649], ["Nb", 0.3896, 0.4781, 0.4913], ["O", 0.0172, 0.8108, 0.7134], ["Hf", 0.8958, 0.3546, 0.9256], ["O", 0.8692, 0.8782, 0.9845], ["Nb", 0.1282, 0.6117, 0.9268], ["Nb", 0.032, 0.6468, 0.7276], ["O", 0.1617, 0.2461, 0.5912], ["O", 0.468, 0.2299, 0.7302], ["O", 0.3215, 0.9687, 0.6118], ["O", 0.3403, 0.7659, 0.8209], ["O", 0.4803, 0.0436, 0.4463], ["O", 0.6368, 0.721, 0.8189], ["O", 0.3306, 0.8978, 0.9892]]}, "structure_after_r2scan": {"lattice_angstrom": [[10.88, 0.0, 0.0], [0.0, 10.88, 0.0], [0.0, 0.0, 34.239]], "sites_fractional": [["Si", 0.0281, 0.999, 0.3935], ["Si", 0.2204, 0.2155, 0.401], ["Si", 0.9417, 0.4638, 0.4003], ["Si", 0.2404, 0.7504, 0.3943], ["Si", 0.5427, 0.056, 0.4019], ["Si", 0.7532, 0.251, 0.3878], ["Si", 0.5212, 0.5196, 0.3951], ["Si", 0.7294, 0.7216, 0.3983], ["Si", 0.1147, 0.3724, 0.3653], ["Si", 0.3804, 0.1323, 0.3604], ["Si", 0.139, 0.8798, 0.351], ["Si", 0.3733, 0.6243, 0.3582], ["Si", 0.6231, 0.38, 0.3537], ["Si", 0.882, 0.1142, 0.3565], ["Si", 0.6263, 0.883, 0.3644], ["Si", 0.8688, 0.6184, 0.356], ["Si", 0.0027, 0.2497, 0.319], ["Si", 0.2627, 0.0094, 0.3161], ["Si", 0.0004, 0.7481, 0.3177], ["Si", 0.244, 0.495, 0.3207], ["Si", 0.4972, 0.2523, 0.317], ["Si", 0.7488, 0.9954, 0.3187], ["Si", 0.5006, 0.7559, 0.3203], ["Si", 0.7485, 0.5008, 0.3149], ["Si", 0.125, 0.125, 0.278], ["Si", 0.375, 0.375, 0.278], ["Si", 0.125, 0.625, 0.278], ["Si", 0.375, 0.875, 0.278], ["Si", 0.625, 0.125, 0.278], ["Si", 0.875, 0.375, 0.278], ["Si", 0.625, 0.625, 0.278], ["Si", 0.875, 0.875, 0.278], ["Si", 0.0, 0.0, 0.2383], ["Si", 0.25, 0.25, 0.2383], ["Si", 0.0, 0.5, 0.2383], ["Si", 0.25, 0.75, 0.2383], ["Si", 0.5, 0.0, 0.2383], ["Si", 0.75, 0.25, 0.2383], ["Si", 0.5, 0.5, 0.2383], ["Si", 0.75, 0.75, 0.2383], ["Si", 0.125, 0.375, 0.1986], ["Si", 0.375, 0.125, 0.1986], ["Si", 0.125, 0.875, 0.1986], ["Si", 0.375, 0.625, 0.1986], ["Si", 0.625, 0.375, 0.1986], ["Si", 0.875, 0.125, 0.1986], ["Si", 0.625, 0.875, 0.1986], ["Si", 0.875, 0.625, 0.1986], ["Si", 0.0, 0.25, 0.1589], ["Si", 0.25, 0.0, 0.1589], ["Si", 0.0, 0.75, 0.1589], ["Si", 0.25, 0.5, 0.1589], ["Si", 0.5, 0.25, 0.1589], ["Si", 0.75, 0.0, 0.1589], ["Si", 0.5, 0.75, 0.1589], ["Si", 0.75, 0.5, 0.1589], ["Si", 0.125, 0.125, 0.1192], ["Si", 0.375, 0.375, 0.1192], ["Si", 0.125, 0.625, 0.1192], ["Si", 0.375, 0.875, 0.1192], ["Si", 0.625, 0.125, 0.1192], ["Si", 0.875, 0.375, 0.1192], ["Si", 0.625, 0.625, 0.1192], ["Si", 0.875, 0.875, 0.1192], ["Si", 0.999, 0.9973, 0.0799], ["Si", 0.2581, 0.243, 0.0815], ["Si", 0.9995, 0.5011, 0.0788], ["Si", 0.245, 0.7558, 0.078], ["Si", 0.4954, 0.003, 0.0764], ["Si", 0.749, 0.249, 0.0793], ["Si", 0.5007, 0.5003, 0.0812], ["Si", 0.7534, 0.7476, 0.0782], ["Si", 0.133, 0.3686, 0.0458], ["Si", 0.3632, 0.1253, 0.0341], ["Si", 0.1152, 0.8771, 0.0359], ["Si", 0.3795, 0.6306, 0.0425], ["Si", 0.6195, 0.3726, 0.0409], ["Si", 0.8757, 0.122, 0.041], ["Si", 0.6269, 0.8751, 0.0389], ["Si", 0.875, 0.6188, 0.0352], ["Si", 0.0249, 0.2324, 0.0068], ["Si", 0.2171, 0.0114, 0.9925], ["Si", 0.9705, 0.772, 0.9951], ["Si", 0.2717, 0.4814, 0.0091], ["Si", 0.4706, 0.2827, 0.0001], ["Si", 0.7723, 0.981, 0.0006], ["Si", 0.5269, 0.7234, 0.0018], ["Si", 0.7231, 0.5086, 0.0001], ["O", 0.5142, 0.5109, 0.8665], ["O", 0.8444, 0.3501, 0.4109], ["O", 0.999, 0.972, 0.7837], ["O", 0.4608, 0.0129, 0.9261], ["O", 0.8381, 0.8702, 0.8399], ["Nb", 0.8799, 0.1717, 0.6685], ["O", 0.8075, 0.1264, 0.8277], ["O", 0.6605, 0.9171, 0.7204], ["O", 0.5057, 0.7636, 0.6715], ["O", 0.885, 0.6337, 0.8369], ["Nb", 0.6036, 0.0906, 0.7176], ["Nb", 0.0046, 0.1435, 0.5899], ["O", 0.9565, 0.2753, 0.7074], ["O", 0.5794, 0.2855, 0.805], ["Nb", 0.3689, 0.9298, 0.8177], ["O", 0.5523, 0.9288, 0.8193], ["O", 0.096, 0.4511, 0.7617], ["Hf", 0.3156, 0.631, 0.7733], ["Nb", 0.7626, 0.618, 0.7931], ["O", 0.277, 0.243, 0.445], ["O", 0.9168, 0.0306, 0.7095], ["O", 0.6253, 0.6175, 0.99], ["O", 0.9276, 0.1914, 0.9158], ["O", 0.2752, 0.728, 0.912], ["O", 0.0373, 0.5587, 0.682], ["O", 0.4689, 0.3043, 0.4963], ["O", 0.2626, 0.2563, 0.7602], ["Hf", 0.3141, 0.0762, 0.7388], ["O", 0.4387, 0.7571, 0.75], ["Nb", 0.1152, 0.3157, 0.7283], ["O", 0.9945, 0.9417, 0.8876], ["O", 0.4295, 0.6239, 0.4993], ["O", 0.0732, 0.7343, 0.4878], ["O", 0.9173, 0.2703, 0.6272], ["O", 0.125, 0.5211, 0.6096], ["Nb", 0.2647, 0.9571, 0.5628], ["O", 0.4632, 0.4578, 0.4339], ["O", 0.6615, 0.0011, 0.8777], ["O", 0.9628, 0.3342, 0.9793], ["O", 0.7167, 0.0471, 0.9619], ["O", 0.299, 0.7958, 0.4366], ["O", 0.2347, 0.613, 0.7185], ["Nb", 0.94, 0.023, 0.8335], ["O", 0.1949, 0.5572, 0.9744], ["O", 0.1959, 0.3757, 0.6873], ["Hf", 0.0822, 0.0997, 0.9113], ["Hf", 0.3453, 0.8661, 0.6641], ["O", 0.1046, 0.994, 0.5728], ["O", 0.5932, 0.2255, 0.8732], ["O", 0.2371, 0.5338, 0.4684], ["O", 0.2509, 0.9495, 0.7761], ["O", 0.2054, 0.9812, 0.942], ["Nb", 0.6293, 0.3914, 0.8533], ["O", 0.6222, 0.6219, 0.4093], ["O", 0.9466, 0.0477, 0.6365], ["O", 0.2585, 0.7141, 0.6485], ["O", 0.329, 0.0734, 0.5288], ["Nb", 0.5782, 0.7696, 0.72], ["O", 0.7039, 0.1587, 0.6783], ["O", 0.4935, 0.7802, 0.8836], ["O", 0.1114, 0.6811, 0.407], ["O", 0.9229, 0.5952, 0.7668], ["Hf", 0.2617, 0.709, 0.4853], ["O", 0.7687, 0.4038, 0.8803], ["O", 0.6529, 0.159, 0.4102], ["O", 0.9066, 0.1579, 0.5514], ["Nb", 0.9818, 0.7226, 0.443], ["O", 0.5338, 0.244, 0.9588], ["Hf", 0.3721, 0.6347, 0.8688], ["Nb", 0.6474, 0.8304, 0.8659], ["O", 0.3479, 0.3089, 0.832], ["O", 0.4458, 0.9989, 0.7021], ["O", 0.0672, 0.1207, 0.8501], ["O", 0.121, 0.1054, 0.4108], ["O", 0.7532, 0.7538, 0.9017], ["O", 0.023, 0.4854, 0.916], ["O", 0.4193, 0.4725, 0.7677], ["Nb", 0.4218, 0.3079, 0.7798], ["O", 0.307, 0.9635, 0.8637], ["O", 0.218, 0.9364, 0.7003], ["O", 0.2689, 0.4985, 0.8988], ["O", 0.7579, 0.4478, 0.9583], ["O", 0.4255, 0.0956, 0.7927], ["O", 0.7072, 0.4675, 0.8061], ["Nb", 0.0503, 0.9642, 0.7307], ["O", 0.6906, 0.6545, 0.7409], ["O", 0.3354, 0.4567, 0.6326], ["O", 0.2747, 0.8127, 0.5361], ["O", 0.9536, 0.5442, 0.4404], ["Hf", 0.0555, 0.5671, 0.8189], ["O", 0.2608, 0.544, 0.8266], ["Nb", 0.2106, 0.5505, 0.6564], ["O", 0.1339, 0.1262, 0.7251], ["Hf", 0.3916, 0.1577, 0.4799], ["O", 0.3058, 0.4339, 0.537], ["O", 0.0145, 0.7287, 0.9479], ["O", 0.0826, 0.6704, 0.8704], ["Hf", 0.6222, 0.1042, 0.8231], ["O", 0.8043, 0.7503, 0.4387], ["O", 0.3686, 0.3886, 0.9875], ["Hf", 0.9247, 0.7704, 0.882], ["Nb", 0.3655, 0.8745, 0.9359], ["O", 0.0724, 0.3956, 0.8418], ["O", 0.6749, 0.1081, 0.7643], ["O", 0.1385, 0.688, 0.7816], ["Hf", 0.6024, 0.1182, 0.9249], ["O", 0.2003, 0.2432, 0.9016], ["O", 0.4826, 0.7662, 0.958], ["O", 0.994, 0.898, 0.427], ["O", 0.105, 0.1319, 0.9792], ["Hf", 0.2378, 0.3986, 0.5862], ["Nb", 0.222, 0.3639, 0.8651], ["Nb", 0.3868, 0.4673, 0.485], ["O", 0.0162, 0.7953, 0.7172], ["Hf", 0.8902, 0.3665, 0.9285], ["O", 0.8708, 0.8786, 0.9833], ["Nb", 0.1346, 0.6096, 0.927], ["Nb", 0.0544, 0.6332, 0.7294], ["O", 0.1524, 0.2414, 0.5877], ["O", 0.4748, 0.213, 0.7305], ["O", 0.3427, 0.9474, 0.6129], ["O", 0.3628, 0.7472, 0.8203], ["O", 0.4816, 0.0443, 0.4457], ["O", 0.6555, 0.7158, 0.8214], ["O", 0.3341, 0.8989, 0.9892]]}, "definitions": "The barrier for holes is the channel's valence edge less the insulator's, and that for electrons is the insulator's conduction edge less the channel's. By our own rule, the glass's valence edge passes over one filled level for every 20 anions, which in oxides usually puts it 0.2 to 0.7 eV under the highest, and with nitrogen can put it further. Its conduction edge passes over up to as many empty levels that are spread over fewer than ten atoms.", "run_times": ["r²SCAN and HSE06 on the channel's crystal in our DFT code (8 atoms): 26 s on 16 vCPUs (Intel Xeon).", "melt, quench and vibrations of the glass with PET-MAD, 6 runs (99 atoms): 2,102 to 2,988 s each on 4 vCPUs (AMD EPYC).", "r²SCAN relaxation of the glass in our DFT code, 6 runs (99 atoms): 211 to 707 s each on 16 vCPUs (AMD EPYC, Intel Xeon).", "levels of the glass in our DFT code, once with HSE06 and twice with dielectric-dependent PBE0, 6 runs (99 atoms): 361 to 695 s each on 16 vCPUs (AMD EPYC, Intel Xeon).", "melt and quench of the insulator on the channel with PET-MAD, 10 runs (213 atoms): 526 to 1,252 s each on 16 vCPUs (AMD EPYC, Intel Xeon).", "r²SCAN relaxation of the stack in our DFT code, 10 runs (213 atoms): 160 to 534 s each on 16 vCPUs (AMD EPYC, Intel Xeon)."]}